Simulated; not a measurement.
{"material": "amorphous Ge₀.₉Zr₀.₁O₂ on monolayer MoS₂", "family": "amorphous insulators on monolayer channels", "design": {"channel": "MoS2", "host": "Ge", "guest": "Zr", "share": 0.1, "nitrogen": 0}, "what": "one periodic stack of amorphous Ge₀.₉Zr₀.₁O₂ and monolayer MoS₂, with two interfaces", "formula": "Mo12Zr4Ge37H8O86S24", "method": "A stack is periodic, with one perfect trigonal prismatic sheet of 12 formula units between the two faces of a film of the insulator. The film was melted and quenched alone by the learned potential PET-MAD, with every mass set to 25 u, and four hydrogens on each face, which extra anions balance (two H₂O in an oxide). Restraints kept it within 21 Å, the anions apart, and each hydrogen on an anion near its face. That potential, with D3's dispersion, laid the sheet on the film and set the stack's height. Then r²SCAN+rVV10 relaxed its atoms for up to about eight steps at Γ, and r²SCAN at one other k-point lined up the sheet and the film's middle by the potentials at their atoms. The insulator's edges are medians over 6 cells of the glass alone, which PET-MAD quenched and r²SCAN relaxed. They are from PBE0 with 1/ε∞ of exact exchange, in one snapshot of PET-MAD's zero-point and 300 K vibrations. The sheet is cut from the 2H crystal, as r²SCAN+rVV10 relaxes that. Its edges are the free sheet's in HSE06, each moved as spin–orbit coupling moves r²SCAN's. The code is our DFT code, but for the crystal, the spin–orbit shifts and the glass's ε∞, which are VASP's.", "check_against_measurements": {"summary": "This method failed its check, against 20 barriers for holes by photoemission on MoS₂ and WS₂ of one or more layers. A change of insulator was 1.31 eV off (root mean square), where 0.5 was allowed and predicting no change gives 1.28. The values were 1.0 eV off, and the worst, one each of TiO₂ and ZnO, 2.5 eV. Three changes of channel on silica were 0.95 eV off, against 0.57. Six conduction edges by internal photoemission were from 0.4 eV too low to 1.4 eV too high. These figures are from before hydrogen was tethered to the anions in the melt. The channel's gap, which the barrier for electrons subtracts, is unchecked, as are the density, the permittivity and the bonds.", "properties": {}}, "caveats": ["The barriers rest on the dipoles of the film's faces, which the potential and the assumed amount of hydrogen set, and the standard errors leave that out. The potential feels no long-range field, and nothing keeps a film unpolarised. So a stack's barriers are for the film's middle, between faces whose own can differ by 2 eV. An insulator that is grown on a sheet may meet it quite differently, and its screening of the sheet's gap isn't included.", "A stack has a gap if r²SCAN gives it over 0.3 eV at its one k-point. The others are averaged in, and the mean is unsound if they are the majority.", "By our own rule, a cell is partly crystallised if its cations' strongest Bragg peak is over half a perfect crystal's. Glassy ones have 0.15 to 0.4 of it, and some lie between.", "The hybrid's gaps of these glasses can miss those of real films by about 2 eV either way. Silica's is 9.9 eV against a measured 8.9 (Afanas'ev and Stesmans, 2000).", "The quick quench leaves defects in some films, such as molecules of water, or silicon with under four anions."], "this_stack": {"electron_barrier_ev": 1.166, "hole_barrier_ev": 3.274, "r2scan_gap_at_one_k_point_ev": 2.112}, "mean_of_all_stacks": {"electron_barrier_ev": 1.04, "hole_barrier_ev": 3.397, "percent_with_a_gap": 100.0}, "partly_crystallised": false, "strongest_bragg_peak_of_the_cations": 0.166, "closest_pair_across_without_hydrogen": {"atoms": "S–O", "angstrom": 2.96}, "hydrogens_on_no_anion": 0, "oxygens_with_two_or_more_hydrogens": 2, "quench_ps": 14.1, "structure_from_learned_potential": {"lattice_angstrom": [[11.0, 0.0, 0.0], [-5.5, 9.526, 0.0], [0.0, 0.0, 26.142]], "sites_fractional": [["Mo", 0.1643, 0.6341, 0.0609], ["S", 0.83, 0.3005, 0.0019], ["S", 0.829, 0.2999, 0.1204], ["Mo", 0.3294, 0.966, 0.0602], ["S", 0.9972, 0.6333, 0.0021], ["S", 0.9968, 0.6343, 0.1204], ["Mo", 0.1631, 0.1334, 0.0604], ["S", 0.83, 0.801, 0.0016], ["S", 0.829, 0.8001, 0.1201], ["Mo", 0.3294, 0.4663, 0.0602], ["S", 0.9964, 0.1339, 0.0014], ["S", 0.9968, 0.134, 0.1204], ["Mo", 0.4957, 0.7999, 0.0607], ["S", 0.1626, 0.4666, 0.0013], ["S", 0.1641, 0.4676, 0.1202], ["Mo", 0.4961, 0.3001, 0.0603], ["S", 0.1631, 0.9663, 0.0011], ["S", 0.1641, 0.9679, 0.12], ["Mo", 0.6632, 0.6328, 0.0604], ["S", 0.3294, 0.3001, 0.0008], ["S", 0.3287, 0.3006, 0.1194], ["Mo", 0.8295, 0.9672, 0.0609], ["S", 0.4966, 0.6333, 0.0009], ["S", 0.4963, 0.6323, 0.1196], ["Mo", 0.6628, 0.1326, 0.0605], ["S", 0.3296, 0.7997, 0.001], ["S", 0.33, 0.8013, 0.1202], ["Mo", 0.8293, 0.4667, 0.0611], ["S", 0.4963, 0.1329, 0.0007], ["S", 0.496, 0.1327, 0.1193], ["Mo", 0.9969, 0.8009, 0.0608], ["S", 0.6642, 0.4668, 0.0011], ["S", 0.6624, 0.4669, 0.1202], ["Mo", 0.9965, 0.3002, 0.0611], ["S", 0.6625, 0.9658, 0.0015], ["S", 0.6625, 0.9669, 0.1203], ["O", 0.4065, 0.4272, 0.2897], ["Ge", 0.9646, 0.5772, 0.8763], ["O", 0.8464, 0.6532, 0.7185], ["O", 0.2928, 0.9166, 0.6484], ["O", 0.3571, 0.9611, 0.467], ["O", 0.4891, 0.2185, 0.3144], ["Ge", 0.8414, 0.7784, 0.8707], ["O", 0.007, 0.8522, 0.6423], ["Ge", 0.4316, 0.1483, 0.3751], ["Ge", 0.844, 0.539, 0.3113], ["O", 0.5457, 0.5605, 0.534], ["O", 0.8181, 0.5745, 0.5683], ["Ge", 0.2602, 0.7292, 0.6306], ["O", 0.9062, 0.9536, 0.7205], ["Ge", 0.2866, 0.9147, 0.5276], ["O", 0.379, 0.4582, 0.3988], ["Ge", 0.5227, 0.5869, 0.8601], ["Ge", 0.4581, 0.4301, 0.7536], ["O", 0.7351, 0.4422, 0.7945], ["Ge", 0.8583, 0.9015, 0.475], ["O", 0.7054, 0.8175, 0.4358], ["O", 0.1922, 0.0971, 0.7024], ["O", 0.5724, 0.2164, 0.4159], ["Ge", 0.7316, 0.3079, 0.832], ["Ge", 0.5286, 0.8663, 0.5616], ["O", 0.4354, 0.6772, 0.3264], ["Ge", 0.7961, 0.7827, 0.7408], ["O", 0.5554, 0.5773, 0.7949], ["O", 0.8455, 0.7799, 0.804], ["O", 0.3778, 0.4821, 0.7089], ["O", 0.5558, 0.2129, 0.8526], ["O", 0.3284, 0.2846, 0.4935], ["O", 0.2715, 0.5699, 0.6174], ["O", 0.6325, 0.5565, 0.6454], ["O", 0.6413, 0.7519, 0.7132], ["Ge", 0.5547, 0.7818, 0.2791], ["O", 0.4606, 0.2925, 0.2149], ["O", 0.5174, 0.1817, 0.6523], ["Zr", 0.8962, 0.643, 0.633], ["Ge", 0.2789, 0.2961, 0.431], ["O", 0.4132, 0.7839, 0.6713], ["O", 0.87, 0.225, 0.331], ["O", 0.8774, 0.3045, 0.4604], ["Ge", 0.4234, 0.3862, 0.5457], ["O", 0.0407, 0.2478, 0.7321], ["O", 0.9651, 0.4953, 0.2849], ["Zr", 0.5007, 0.6388, 0.6587], ["O", 0.1144, 0.4274, 0.8181], ["O", 0.4645, 0.7621, 0.2219], ["O", 0.5245, 0.3315, 0.586], ["O", 0.0051, 0.6406, 0.8127], ["Ge", 0.1439, 0.0241, 0.8524], ["O", 0.0783, 0.6448, 0.6335], ["O", 0.8703, 0.6523, 0.901], ["O", 0.3587, 0.9665, 0.3623], ["O", 0.8066, 0.7779, 0.5235], ["O", 0.6695, 0.7369, 0.8867], ["Ge", 0.7686, 0.0445, 0.34], ["Ge", 0.8156, 0.2783, 0.6335], ["Ge", 0.2707, 0.8666, 0.7804], ["O", 0.281, 0.156, 0.8891], ["O", 0.5478, 0.0046, 0.6008], ["O", 0.1062, 0.8133, 0.5234], ["Zr", 0.7519, 0.3789, 0.4389], ["Ge", 0.3118, 0.8514, 0.4133], ["Ge", 0.1541, 0.4008, 0.5907], ["O", 0.9713, 0.9532, 0.2458], ["O", 0.3721, 0.0804, 0.5548], ["O", 0.5137, 0.4377, 0.8897], ["O", 0.132, 0.7321, 0.419], ["Ge", 0.8604, 0.8385, 0.2936], ["Ge", 0.4348, 0.2771, 0.8569], ["O", 0.8674, 0.958, 0.3402], ["O", 0.3661, 0.2951, 0.7985], ["O", 0.1643, 0.4338, 0.3318], ["O", 0.6369, 0.4168, 0.489], ["O", 0.8151, 0.1145, 0.8999], ["O", 0.0824, 0.0927, 0.8059], ["O", 0.7253, 0.2517, 0.5737], ["O", 0.2913, 0.3574, 0.5927], ["O", 0.0279, 0.3064, 0.2366], ["O", 0.8492, 0.395, 0.8834], ["O", 0.1346, 0.6189, 0.8947], ["O", 0.2228, 0.9259, 0.8351], ["Ge", 0.0607, 0.1007, 0.7404], ["O", 0.9935, 0.3254, 0.6262], ["Ge", 0.1557, 0.929, 0.6799], ["O", 0.8016, 0.4721, 0.3717], ["O", 0.6861, 0.7368, 0.2721], ["O", 0.294, 0.725, 0.7965], ["O", 0.8671, 0.6071, 0.4665], ["Ge", 0.5163, 0.3587, 0.2764], ["Ge", 0.7222, 0.5882, 0.5169], ["O", 0.29, 0.1697, 0.394], ["Ge", 0.5389, 0.1665, 0.5838], ["Ge", 0.5935, 0.3796, 0.6554], ["O", 0.6362, 0.9613, 0.2934], ["O", 0.1045, 0.258, 0.4309], ["Ge", 0.5942, 0.8866, 0.438], ["Ge", 0.2294, 0.5958, 0.8437], ["O", 0.502, 0.9304, 0.8906], ["Ge", 0.0073, 0.3638, 0.2969], ["O", 0.9023, 0.0687, 0.4987], ["O", 0.9207, 0.7245, 0.3113], ["O", 0.7307, 0.1413, 0.6782], ["O", 0.1346, 0.8265, 0.7358], ["Ge", 0.3442, 0.4955, 0.337], ["Zr", 0.5186, 0.0069, 0.6837], ["Ge", 0.8906, 0.5562, 0.7615], ["O", 0.9987, 0.9011, 0.4422], ["O", 0.8156, 0.232, 0.7979], ["O", 0.5913, 0.938, 0.5022], ["Ge", 0.0247, 0.7625, 0.4615], ["O", 0.9661, 0.464, 0.7328], ["O", 0.9901, 0.9363, 0.8905], ["O", 0.3674, 0.587, 0.8733], ["O", 0.4286, 0.9893, 0.7515], ["O", 0.4186, 0.7755, 0.4203], ["O", 0.7785, 0.4164, 0.6563], ["O", 0.683, 0.0334, 0.3981], ["O", 0.6967, 0.4767, 0.2712], ["Ge", 0.9865, 0.341, 0.7706], ["O", 0.5449, 0.3591, 0.7201], ["Ge", 0.991, 0.2486, 0.48], ["O", 0.5752, 0.7664, 0.5957], ["O", 0.1002, 0.3725, 0.5269], ["O", 0.3315, 0.7938, 0.561], ["H", 0.5036, 0.2389, 0.2041], ["H", 0.0365, 0.2234, 0.239], ["H", 0.994, 0.9048, 0.2202], ["H", 0.397, 0.6648, 0.2159], ["H", 0.8831, 0.0977, 0.8829], ["H", 0.8609, 0.2152, 0.9033], ["H", 0.4888, 0.007, 0.8799], ["H", 0.603, 0.9724, 0.8922]]}, "structure_after_r2scan": {"lattice_angstrom": [[11.0, 0.0, 0.0], [-5.5, 9.526, 0.0], [0.0, 0.0, 26.142]], "sites_fractional": [["Mo", 0.156, 0.6037, 0.0594], ["S", 0.8225, 0.2699, 0.0003], ["S", 0.8219, 0.2704, 0.1191], ["Mo", 0.322, 0.9368, 0.0589], ["S", 0.9898, 0.6027, 0.9998], ["S", 0.9887, 0.6039, 0.119], ["Mo", 0.1553, 0.1038, 0.0583], ["S", 0.8225, 0.7719, 0.9998], ["S", 0.8223, 0.7705, 0.1187], ["Mo", 0.3217, 0.437, 0.0585], ["S", 0.9879, 0.1048, 0.9991], ["S", 0.9898, 0.1041, 0.1189], ["Mo", 0.4888, 0.7707, 0.0592], ["S", 0.1548, 0.4371, 0.9991], ["S", 0.1565, 0.4374, 0.119], ["Mo", 0.4889, 0.2712, 0.0587], ["S", 0.1559, 0.9365, 0.9988], ["S", 0.1553, 0.9376, 0.1184], ["Mo", 0.6557, 0.6035, 0.0588], ["S", 0.3224, 0.2714, 0.999], ["S", 0.3207, 0.2701, 0.1178], ["Mo", 0.8221, 0.9379, 0.0593], ["S", 0.4891, 0.6043, 0.9991], ["S", 0.4883, 0.6024, 0.1185], ["Mo", 0.6552, 0.1033, 0.0593], ["S", 0.322, 0.7697, 0.9996], ["S", 0.3222, 0.7709, 0.1189], ["Mo", 0.822, 0.437, 0.0591], ["S", 0.4889, 0.1037, 0.9991], ["S", 0.4885, 0.1043, 0.1186], ["Mo", 0.9892, 0.7705, 0.0588], ["S", 0.6566, 0.4374, 0.999], ["S", 0.6556, 0.4374, 0.1185], ["Mo", 0.9894, 0.2708, 0.0595], ["S", 0.6549, 0.9368, 0.9995], ["S", 0.6556, 0.9374, 0.119], ["O", 0.417, 0.4442, 0.2887], ["Ge", 0.9783, 0.5888, 0.8758], ["O", 0.8474, 0.6521, 0.7211], ["O", 0.2971, 0.9248, 0.6475], ["O", 0.3638, 0.9682, 0.4674], ["O", 0.4988, 0.2357, 0.3171], ["Ge", 0.8548, 0.7917, 0.8719], ["O", 0.0089, 0.8582, 0.6433], ["Ge", 0.4352, 0.1602, 0.3765], ["Ge", 0.8469, 0.5528, 0.3142], ["O", 0.5484, 0.5725, 0.5365], ["O", 0.823, 0.59, 0.5694], ["Ge", 0.2654, 0.7379, 0.631], ["O", 0.9134, 0.9607, 0.7222], ["Ge", 0.2918, 0.9229, 0.5277], ["O", 0.3796, 0.4675, 0.3972], ["Ge", 0.5372, 0.5985, 0.8601], ["Ge", 0.4708, 0.4411, 0.7546], ["O", 0.7411, 0.4274, 0.7991], ["Ge", 0.8621, 0.9124, 0.474], ["O", 0.7103, 0.8279, 0.4341], ["O", 0.1994, 0.1068, 0.7007], ["O", 0.5714, 0.2251, 0.4195], ["Ge", 0.7475, 0.2962, 0.8404], ["Ge", 0.5335, 0.8744, 0.5625], ["O", 0.4127, 0.6799, 0.3236], ["Ge", 0.806, 0.7885, 0.7429], ["O", 0.5747, 0.588, 0.7951], ["O", 0.8619, 0.792, 0.8052], ["O", 0.3885, 0.4928, 0.7103], ["O", 0.5648, 0.2196, 0.856], ["O", 0.3302, 0.2982, 0.4933], ["O", 0.2761, 0.5784, 0.6177], ["O", 0.6365, 0.5646, 0.6457], ["O", 0.6529, 0.7611, 0.7139], ["Ge", 0.5523, 0.7871, 0.2824], ["O", 0.4659, 0.2996, 0.2163], ["O", 0.5204, 0.1904, 0.652], ["Zr", 0.9009, 0.6498, 0.6349], ["Ge", 0.2807, 0.3071, 0.4304], ["O", 0.4184, 0.7941, 0.6719], ["O", 0.8609, 0.2378, 0.3325], ["O", 0.8807, 0.3164, 0.4615], ["Ge", 0.4277, 0.396, 0.5457], ["O", 0.0538, 0.2587, 0.7295], ["O", 0.975, 0.5144, 0.2913], ["Zr", 0.5098, 0.65, 0.6605], ["O", 0.1366, 0.4451, 0.8143], ["O", 0.4898, 0.7737, 0.2204], ["O", 0.5276, 0.34, 0.586], ["O", 0.0101, 0.642, 0.8109], ["Ge", 0.1533, 0.0373, 0.8522], ["O", 0.0835, 0.6532, 0.633], ["O", 0.8854, 0.6658, 0.9006], ["O", 0.3639, 0.979, 0.3629], ["O", 0.8069, 0.7903, 0.5232], ["O", 0.6819, 0.752, 0.8858], ["Ge", 0.7685, 0.057, 0.3418], ["Ge", 0.8205, 0.2869, 0.6336], ["Ge", 0.2759, 0.8773, 0.7798], ["O", 0.294, 0.1656, 0.8882], ["O", 0.5522, 0.0142, 0.6004], ["O", 0.1114, 0.8232, 0.5237], ["Zr", 0.7523, 0.3885, 0.4407], ["Ge", 0.3164, 0.8609, 0.4129], ["Ge", 0.159, 0.4101, 0.5908], ["O", 0.9516, 0.9486, 0.2455], ["O", 0.3767, 0.0894, 0.5544], ["O", 0.5261, 0.4496, 0.8901], ["O", 0.1365, 0.7414, 0.4193], ["Ge", 0.8598, 0.8484, 0.299], ["Ge", 0.4506, 0.2885, 0.8572], ["O", 0.8774, 0.9813, 0.3418], ["O", 0.3797, 0.3062, 0.799], ["O", 0.1583, 0.4169, 0.33], ["O", 0.6378, 0.4301, 0.4905], ["O", 0.7349, 0.1353, 0.8841], ["O", 0.0958, 0.1088, 0.8052], ["O", 0.7297, 0.2614, 0.5738], ["O", 0.2944, 0.3649, 0.5927], ["O", 0.0053, 0.3136, 0.2353], ["O", 0.8699, 0.409, 0.8872], ["O", 0.1517, 0.6369, 0.8919], ["O", 0.2234, 0.9306, 0.8349], ["Ge", 0.0692, 0.1101, 0.7398], ["O", 0.9978, 0.3342, 0.6261], ["Ge", 0.1611, 0.9381, 0.6794], ["O", 0.7949, 0.4818, 0.374], ["O", 0.6796, 0.7365, 0.2881], ["O", 0.3032, 0.7368, 0.7921], ["O", 0.8716, 0.6173, 0.4683], ["Ge", 0.5243, 0.3719, 0.2769], ["Ge", 0.7252, 0.6015, 0.5183], ["O", 0.2911, 0.1779, 0.3952], ["Ge", 0.543, 0.1756, 0.5836], ["Ge", 0.5981, 0.3879, 0.6554], ["O", 0.6314, 0.9662, 0.2976], ["O", 0.1063, 0.2689, 0.4309], ["Ge", 0.5978, 0.8959, 0.4383], ["Ge", 0.246, 0.613, 0.8415], ["O", 0.4416, 0.8859, 0.8895], ["Ge", 0.0017, 0.3709, 0.2975], ["O", 0.9056, 0.0789, 0.498], ["O", 0.9241, 0.7378, 0.3174], ["O", 0.7352, 0.1498, 0.678], ["O", 0.1408, 0.8378, 0.7351], ["Ge", 0.3406, 0.5, 0.335], ["Zr", 0.5231, 0.0171, 0.684], ["Ge", 0.8861, 0.5466, 0.7636], ["O", 0.0036, 0.9109, 0.4427], ["O", 0.8409, 0.242, 0.7978], ["O", 0.5959, 0.9432, 0.5029], ["Ge", 0.0291, 0.7717, 0.4619], ["O", 0.9705, 0.4685, 0.7306], ["O", 0.0003, 0.9523, 0.8908], ["O", 0.3814, 0.5982, 0.87], ["O", 0.4341, 0.0027, 0.7511], ["O", 0.4232, 0.7843, 0.4196], ["O", 0.7819, 0.4233, 0.6561], ["O", 0.6865, 0.0472, 0.4009], ["O", 0.7052, 0.4897, 0.2715], ["Ge", 0.0044, 0.3551, 0.7689], ["O", 0.5576, 0.3709, 0.7206], ["Ge", 0.9939, 0.2594, 0.4801], ["O", 0.5832, 0.7789, 0.5976], ["O", 0.1032, 0.3832, 0.5272], ["O", 0.3365, 0.8016, 0.5613], ["H", 0.5012, 0.2378, 0.2073], ["H", 0.0232, 0.236, 0.2349], ["H", 0.9767, 0.8984, 0.2213], ["H", 0.4544, 0.6801, 0.2067], ["H", 0.7975, 0.1048, 0.8687], ["H", 0.7833, 0.1838, 0.9162], ["H", 0.4001, 0.9448, 0.8913], ["H", 0.5404, 0.9497, 0.8936]]}, "definitions": "The barrier for holes is the channel's valence edge less the insulator's, and that for electrons is the insulator's conduction edge less the channel's. By our own rule, the glass's valence edge passes over one filled level for every 20 anions, which in oxides usually puts it 0.2 to 0.7 eV under the highest, and with nitrogen can put it further. Its conduction edge passes over up to as many empty levels that are spread over fewer than ten atoms.", "run_times": ["r²SCAN and HSE06 on the channel in our DFT code, 2 runs (3 to 12 atoms): 8 to 30 s each on 16 vCPUs (AMD EPYC, Intel Xeon).", "melt, quench and vibrations of the glass with PET-MAD, 6 runs (114 atoms): 2,086 to 2,244 s each on 4 vCPUs (AMD EPYC).", "r²SCAN relaxation of the glass in our DFT code, 6 runs (114 atoms): 181 to 609 s each on 16 vCPUs (AMD EPYC, Intel Xeon).", "levels of the glass in our DFT code, once with HSE06 and twice with dielectric-dependent PBE0, 6 runs (114 atoms): 412 to 1,887 s each on 16 vCPUs (AMD EPYC, Intel Xeon).", "melt and quench of the film with PET-MAD, 16 runs (135 atoms): 2,010 to 2,545 s each on 4 vCPUs (AMD EPYC).", "relaxation of the sheet on the film with PET-MAD and D3, 16 runs (171 atoms): 427 to 682 s each on 4 vCPUs (AMD EPYC).", "r²SCAN+rVV10 relaxation of the stack in our DFT code, 16 runs (171 atoms): 68 to 166 s each on 16 vCPUs (AMD EPYC, Intel Xeon)."]}